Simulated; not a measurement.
{"formula": "K3YAc2S6", "space_group": "C2/m", "property": "relaxed structure and formation energy", "method": {"name": "r²SCAN+rVV10", "program": "dft", "known_error": "On compounds with a large volume per atom in our tests, it missed measured formation enthalpies by 0.06 eV per atom and volumes by 1.7% on average."}, "notes": ["A learned potential took the relaxation's first steps, and DFT finished it. No distortion of lower symmetry was looked for, except any that an order of spins or orbitals brings, so the crystal may be unstable against one.", "The values with spin–orbit coupling rest on a further run, with no atom moved. All the others leave it out.", "The hull is built from a list of measured and predicted phases of these elements, in the same method. Most of those were relaxed by a learned potential and then loosely by DFT, which in a few left the potential's cell as it was.", "In our tests the cohesive energies of 22 transition metals missed by 0.4 eV per atom on average, and a compound carries its elements' errors in proportion.", "A label such as K1 counts that element's sites, in the structure's order.", "The formation energy is relative to bcc K, hcp Y (ferromagnetic in r²SCAN+rVV10, unlike the real metal; the moments lower that metal by about 40 meV per Y atom), fcc Ac and orthorhombic S₈.", "Our list of phases has no other structure of this formula, so none was compared.", "Actinium has no stable isotope, so this crystal is radioactive.", "The gap in r²SCAN+rVV10 is typically 20 to 30% too narrow, by our tests."], "structure": {"cell": {"a": 7.422, "b": 12.858, "c": 7.697, "beta": 108.8}, "sites": [["K", "2a", 0, 0, 0], ["K", "4g", 0, 0.333, 0], ["Y", "2d", 0, 0.5, 0.5], ["Ac", "4h", 0, 0.1666, 0.5], ["S", "4i", 0.2572, 0, 0.7121], ["S", "8j", 0.2281, 0.343, 0.7132]], "relaxed_in": "r²SCAN+rVV10", "before_relaxation": {"source": "a calculated one from the Alexandria database", "space_group": "C2/m", "cell": {"a": 7.465, "b": 12.933, "c": 7.819, "beta": 108.6}, "sites": [["K", "2a", 0, 0, 0], ["K", "4g", 0, 0.3342, 0], ["Y", "2d", 0, 0.5, 0.5], ["Ac", "4h", 0, 0.1667, 0.5], ["S", "4i", 0.255, 0, 0.708], ["S", "8j", 0.2273, 0.3426, 0.7096]]}}, "values": {"formation_energy_eV_per_atom": -2.181, "energy_above_hull_meV_per_atom": 16, "cohesive_energy_eV_per_atom": 4.95, "band_gap_eV": 3.02, "gap_is_direct": false, "least_direct_gap_eV": 3.15, "density_g_per_cm3": 4.07, "volume_Å3_per_atom": 28.97, "magnetic_order": "none", "formation_energy_with_spin_orbit_eV_per_atom": -2.18, "band_gap_with_spin_orbit_eV": 2.96, "least_direct_gap_with_spin_orbit_eV": 3.11, "dimensions_of_bonding": 3, "is_polar": false, "nearest_neighbours_Å": {"Y–S": 2.79, "Ac–S": 2.98, "K–S": 3.19}, "neighbours": {"K1": "6 S (4 at 3.19 and 2 at 3.36 Å) [KS₆ octahedron, angles 79 to 101°]", "K2": "6 S (4 at 3.19 and 2 at 3.35 Å) [KS₆ octahedron, angles 78 to 98°]", "Y": "6 S (2 at 2.79 and 4 at 2.80 Å) [YS₆ octahedron]", "Ac": "6 S (2 at 2.98 and 4 at 2.99 Å) [AcS₆ octahedron, angles 81 to 96°]", "S1": "1 Y at 2.79 Å, 2 Ac at 2.98 Å and 3 K (2 at 3.19 and 1 at 3.36 Å)", "S2": "1 Y at 2.80 Å, 2 Ac at 2.99 Å and 3 K (2 at 3.19 and 1 at 3.35 Å)"}, "lowest_mixture_of_other_formulas": [{"formula": "KAcS2", "space_group": "R-3m", "share_of_atoms": 0.667, "formation_energy_eV_per_atom": -2.193, "structure_is_by_analogy": true}, {"formula": "KYS2", "space_group": "R-3m", "share_of_atoms": 0.333, "formation_energy_eV_per_atom": -2.206, "structure_is_from": "the Materials Project"}], "energy_above_that_mixture_meV_per_atom": 16}, "notes_on_the_results": {"notes": ["Through its 6 S, Y shares edges with 6 Ac. Through its 6 S, Ac shares edges with 3 Y and 3 Ac. That count leaves out K.", "No moments survive from a start with parallel spins.", "The band gap is indirect, from Γ to the zone-boundary point k = (0, 1, 0). The least direct gap lies at the zone-boundary point k = (0.5, 0.5, −0.5). Here k is in the reciprocal axes of the conventional cell."]}, "run_times": {"relaxation_and_ground_state": ["The learned potential PET-MAD, first guess at the structure, which DFT may not use (12 atoms): 14 s on 4 vCPUs (AMD EPYC).", "r²SCAN+rVV10 single point, 2 runs (12 atoms, 3×3×3 k-mesh): 29 s and 76 s (spin-polarised) on 4 vCPUs (Intel Xeon).", "r²SCAN+rVV10 single point (12 atoms, 5×5×5 k-mesh): 13 s on 16 vCPUs (Intel Xeon).", "r²SCAN+rVV10 relaxation (12 atoms, 3×3×3 k-mesh, 5 steps): 41 s on 16 vCPUs (Intel Xeon).", "r²SCAN+rVV10 single point with band energies (12 atoms, 3×3×3 k-mesh, bands at 77 k-points): 17 s on 16 vCPUs (Intel Xeon).", "r²SCAN+rVV10 single point with band energies (12 atoms, 3×3×3 k-mesh, bands at 18 k-points): 24 s on 4 vCPUs (Intel Xeon).", "r²SCAN+rVV10+SOC single point with band energies (12 atoms, 3×3×3 k-mesh, bands at 11 k-points): 52 s on 16 vCPUs (Intel Xeon).", "Together these used 42 vCPU-minutes."]}}